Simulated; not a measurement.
{"material": "amorphous Al₀.₉B₀.₁O₁.₅ on GaN", "family": "amorphous insulators on GaN and silicon carbide", "design": {"channel": "GaN", "host": "Al", "guest": "B", "share": 0.1, "nitrogen": 0}, "what": "one periodic stack of amorphous Al₀.₉B₀.₁O₁.₅ and GaN(0001), with two interfaces", "formula": "Al47Ga120B5H18N120O87", "method": "Quenched from the melt with the learned potential PET-MAD, and partly relaxed in r²SCAN with the channel's inner planes held. The barriers use this stack's line-up, HSE06 edges for the channel, and dielectric-dependent PBE0 edges for the vibrating glass. The channel is two mirrored halves, whose backs are capped with hydrogen and face each other across a gap.", "check_against_measurements": {"summary": "Barriers for holes were compared with 18 photoemission values from three groups, mostly of simple oxides on GaN. A change of insulator within one group's values was 0.63 eV off, against 1.03 eV for predicting no change, but among the metal oxides alone it was hardly better than predicting no change. Barriers for electrons failed the same check (1.6 eV off, no better than no change), and oxynitrides, the interface's own dipole and the other properties are unchecked.", "properties": {"barrier for holes": {"bar": "missed, with an error in a change of 0.63 eV, where 0.5 was allowed and predicting no change gives 1.03", "least_change_taken_as_resolved": "0.65 eV"}}, "failed": {"barrier for electrons": "an error in a change of 1.63 eV, against a bar of 0.50 and 1.60 for predicting no change"}}, "known_limit": "Against 12 measured cases on GaN and SiC, ten of this method's conduction edges were within about 0.8 eV, as often high as low. MgO's was about 3 eV too low, and that of an oxide of Al and Ti 1.5 eV too high. So a change in the barrier for electrons between insulators was no better than predicting none.", "caveats": ["By our own rule, a cell is partly crystallised if its cations' strongest Bragg peak is over half a perfect crystal's. Glassy ones have 0.15 to 0.4 of it, and some lie between.", "The hybrid's gaps of these glasses can miss those of real films by about 2 eV either way. Silica's is 9.9 eV against a measured 8.9 (Afanas'ev and Stesmans, 2000), and MgO's barriers on GaN are 2.3 eV for holes and 0.1 for electrons, against a measured 1.2 and 2.8 (Supardan and colleagues, 2019)."], "against_photoemission": "This very pair wasn't compared. In the check's Al₂O₃ on GaN, the insulator's conduction edge over the channel's valence edge is 0.13 eV above the median of 3 series of measurements (whose values span 0.8 eV), and the barrier for holes is within 0.1 eV of the median of 2 series of measurements (whose values span 0.8 eV). This design may miss by another amount.", "quench_ps": 13.8, "partly_crystallised": false, "strongest_bragg_peak_of_the_cations": 0.229, "barriers_ev": {"electrons": 2.713, "holes": 1.504}, "r2scan_gap_at_one_k_point_ev": 1.718, "largest_force_left_ev_angstrom": 0.062, "structure_from_learned_potential": {"lattice_angstrom": [[9.567, 5.524, 0.0], [-9.567, 5.524, 0.0], [0.0, 0.0, 46.78]], "sites_fractional": [["Ga", 0.0054, 0.5075, 0.6011], ["Ga", 0.1706, 0.8424, 0.6024], ["Ga", 0.0031, 0.0014, 0.6], ["Ga", 0.1744, 0.3289, 0.6018], ["Ga", 0.3367, 0.6707, 0.5991], ["Ga", 0.3214, 0.1551, 0.5989], ["Ga", 0.4989, 0.5014, 0.598], ["Ga", 0.6712, 0.8339, 0.598], ["Ga", 0.4981, 0.0033, 0.5986], ["Ga", 0.6683, 0.3374, 0.5974], ["Ga", 0.8388, 0.6669, 0.6], ["Ga", 0.8368, 0.1697, 0.6009], ["N", 0.1702, 0.6708, 0.5868], ["N", 0.3332, 0.9975, 0.5837], ["N", 0.1621, 0.1655, 0.5843], ["N", 0.3307, 0.5008, 0.5862], ["N", 0.505, 0.8366, 0.5862], ["N", 0.4942, 0.3296, 0.5871], ["N", 0.6704, 0.6649, 0.5858], ["N", 0.8353, 0.0035, 0.5866], ["N", 0.6696, 0.1683, 0.5866], ["N", 0.8389, 0.5038, 0.5852], ["N", 0.0024, 0.8351, 0.5867], ["N", 0.0072, 0.3375, 0.5888], ["Ga", 0.1669, 0.6676, 0.5449], ["Ga", 0.3324, 0.9989, 0.5434], ["Ga", 0.1658, 0.1666, 0.5436], ["Ga", 0.3318, 0.4996, 0.5442], ["Ga", 0.5003, 0.8338, 0.5441], ["Ga", 0.4984, 0.3321, 0.5444], ["Ga", 0.6678, 0.6663, 0.5439], ["Ga", 0.8343, 0.0012, 0.5444], ["Ga", 0.6671, 0.1662, 0.5443], ["Ga", 0.8351, 0.5014, 0.5438], ["Ga", 0.0014, 0.834, 0.5447], ["Ga", 0.0019, 0.3345, 0.5455], ["N", 0.0, 0.5, 0.5306], ["N", 0.1667, 0.8333, 0.5306], ["N", 0.0, 0.0, 0.5306], ["N", 0.1667, 0.3333, 0.5306], ["N", 0.3333, 0.6667, 0.5306], ["N", 0.3333, 0.1667, 0.5306], ["N", 0.5, 0.5, 0.5306], ["N", 0.6667, 0.8333, 0.5306], ["N", 0.5, 0.0, 0.5306], ["N", 0.6667, 0.3333, 0.5306], ["N", 0.8333, 0.6667, 0.5306], ["N", 0.8333, 0.1667, 0.5306], ["Ga", 0.0, 0.5, 0.4887], ["Ga", 0.1667, 0.8333, 0.4887], ["Ga", 0.0, 0.0, 0.4887], ["Ga", 0.1667, 0.3333, 0.4887], ["Ga", 0.3333, 0.6667, 0.4887], ["Ga", 0.3333, 0.1667, 0.4887], ["Ga", 0.5, 0.5, 0.4887], ["Ga", 0.6667, 0.8333, 0.4887], ["Ga", 0.5, 0.0, 0.4887], ["Ga", 0.6667, 0.3333, 0.4887], ["Ga", 0.8333, 0.6667, 0.4887], ["Ga", 0.8333, 0.1667, 0.4887], ["N", 0.1667, 0.6667, 0.4751], ["N", 0.3333, 1.0, 0.4751], ["N", 0.1667, 0.1667, 0.4751], ["N", 0.3333, 0.5, 0.4751], ["N", 0.5, 0.8333, 0.4751], ["N", 0.5, 0.3333, 0.4751], ["N", 0.6667, 0.6667, 0.4751], ["N", 0.8333, 1.0, 0.4751], ["N", 0.6667, 0.1667, 0.4751], ["N", 0.8333, 0.5, 0.4751], ["N", 0.0, 0.8333, 0.4751], ["N", 1.0, 0.3333, 0.4751], ["Ga", 0.1667, 0.6667, 0.4332], ["Ga", 0.3333, 1.0, 0.4332], ["Ga", 0.1667, 0.1667, 0.4332], ["Ga", 0.3333, 0.5, 0.4332], ["Ga", 0.5, 0.8333, 0.4332], ["Ga", 0.5, 0.3333, 0.4332], ["Ga", 0.6667, 0.6667, 0.4332], ["Ga", 0.8333, 1.0, 0.4332], ["Ga", 0.6667, 0.1667, 0.4332], ["Ga", 0.8333, 0.5, 0.4332], ["Ga", 0.0, 0.8333, 0.4332], ["Ga", 1.0, 0.3333, 0.4332], ["N", 0.0, 0.5, 0.4195], ["N", 0.1667, 0.8333, 0.4195], ["N", 0.0, 0.0, 0.4195], ["N", 0.1667, 0.3333, 0.4195], ["N", 0.3333, 0.6667, 0.4195], ["N", 0.3333, 0.1667, 0.4195], ["N", 0.5, 0.5, 0.4195], ["N", 0.6667, 0.8333, 0.4195], ["N", 0.5, 0.0, 0.4195], ["N", 0.6667, 0.3333, 0.4195], ["N", 0.8333, 0.6667, 0.4195], ["N", 0.8333, 0.1667, 0.4195], ["Ga", 0.0, 0.5, 0.3777], ["Ga", 0.1667, 0.8333, 0.3777], ["Ga", 0.0, 0.0, 0.3777], ["Ga", 0.1667, 0.3333, 0.3777], ["Ga", 0.3333, 0.6667, 0.3777], ["Ga", 0.3333, 0.1667, 0.3777], ["Ga", 0.5, 0.5, 0.3777], ["Ga", 0.6667, 0.8333, 0.3777], ["Ga", 0.5, 0.0, 0.3777], ["Ga", 0.6667, 0.3333, 0.3777], ["Ga", 0.8333, 0.6667, 0.3777], ["Ga", 0.8333, 0.1667, 0.3777], ["N", 0.1667, 0.6667, 0.364], ["N", 0.3333, 1.0, 0.364], ["N", 0.1667, 0.1667, 0.364], ["N", 0.3333, 0.5, 0.364], ["N", 0.5, 0.8333, 0.364], ["N", 0.5, 0.3333, 0.364], ["N", 0.6667, 0.6667, 0.364], ["N", 0.8333, 1.0, 0.364], ["N", 0.6667, 0.1667, 0.364], ["N", 0.8333, 0.5, 0.364], ["N", 0.0, 0.8333, 0.364], ["N", 1.0, 0.3333, 0.364], ["H", 0.3333, 1.0, 0.3422], ["H", 0.1667, 0.1667, 0.3422], ["H", 0.3333, 0.5, 0.3422], ["H", 0.5, 0.8333, 0.3422], ["H", 0.6667, 0.6667, 0.3422], ["H", 0.6667, 0.1667, 0.3422], ["H", 0.8333, 0.5, 0.3422], ["H", 0.0, 0.8333, 0.3422], ["H", 1.0, 0.3333, 0.3422], ["Ga", 0.0049, 0.5076, 0.9963], ["Ga", 0.1656, 0.8353, 0.002], ["Ga", 0.0005, 0.9992, 0.0021], ["Ga", 0.1655, 0.3374, 0.0033], ["Ga", 0.3332, 0.6763, 0.9989], ["Ga", 0.3321, 0.1661, 0.0007], ["Ga", 0.492, 0.4934, 0.999], ["Ga", 0.6678, 0.8303, 0.998], ["Ga", 0.5044, 0.0097, 0.0012], ["Ga", 0.6702, 0.3382, 0.0009], ["Ga", 0.831, 0.6688, 0.998], ["Ga", 0.8343, 0.1688, 0.9999], ["N", 0.1685, 0.6707, 0.0141], ["N", 0.3345, 0.0016, 0.0145], ["N", 0.1681, 0.17, 0.0147], ["N", 0.333, 0.508, 0.0127], ["N", 0.5044, 0.8391, 0.0122], ["N", 0.4964, 0.3331, 0.0141], ["N", 0.6581, 0.6611, 0.0126], ["N", 0.831, 0.9961, 0.0133], ["N", 0.6711, 0.1707, 0.0146], ["N", 0.8384, 0.5064, 0.0123], ["N", 0.9985, 0.8331, 0.0145], ["N", 1.0, 0.3398, 0.0136], ["Ga", 0.1666, 0.6662, 0.0554], ["Ga", 0.3336, 0.0001, 0.056], ["Ga", 0.1673, 0.1668, 0.0562], ["Ga", 0.3345, 0.5021, 0.0553], ["Ga", 0.501, 0.8339, 0.0548], ["Ga", 0.4996, 0.3336, 0.0556], ["Ga", 0.6657, 0.6659, 0.0547], ["Ga", 0.8323, 0.999, 0.0552], ["Ga", 0.6676, 0.1674, 0.0558], ["Ga", 0.8352, 0.5017, 0.0545], ["Ga", 0.9992, 0.8325, 0.0558], ["Ga", 0.9992, 0.3349, 0.0553], ["N", 0.0, 0.5, 0.0692], ["N", 0.1667, 0.8333, 0.0692], ["N", 0.0, 0.0, 0.0692], ["N", 0.1667, 0.3333, 0.0692], ["N", 0.3333, 0.6667, 0.0692], ["N", 0.3333, 0.1667, 0.0692], ["N", 0.5, 0.5, 0.0692], ["N", 0.6667, 0.8333, 0.0692], ["N", 0.5, 0.0, 0.0692], ["N", 0.6667, 0.3333, 0.0692], ["N", 0.8333, 0.6667, 0.0692], ["N", 0.8333, 0.1667, 0.0692], ["Ga", 0.0, 0.5, 0.111], ["Ga", 0.1667, 0.8333, 0.111], ["Ga", 0.0, 0.0, 0.111], ["Ga", 0.1667, 0.3333, 0.111], ["Ga", 0.3333, 0.6667, 0.111], ["Ga", 0.3333, 0.1667, 0.111], ["Ga", 0.5, 0.5, 0.111], ["Ga", 0.6667, 0.8333, 0.111], ["Ga", 0.5, 0.0, 0.111], ["Ga", 0.6667, 0.3333, 0.111], ["Ga", 0.8333, 0.6667, 0.111], ["Ga", 0.8333, 0.1667, 0.111], ["N", 0.1667, 0.6667, 0.1247], ["N", 0.3333, 1.0, 0.1247], ["N", 0.1667, 0.1667, 0.1247], ["N", 0.3333, 0.5, 0.1247], ["N", 0.5, 0.8333, 0.1247], ["N", 0.5, 0.3333, 0.1247], ["N", 0.6667, 0.6667, 0.1247], ["N", 0.8333, 1.0, 0.1247], ["N", 0.6667, 0.1667, 0.1247], ["N", 0.8333, 0.5, 0.1247], ["N", 0.0, 0.8333, 0.1247], ["N", 1.0, 0.3333, 0.1247], ["Ga", 0.1667, 0.6667, 0.1666], ["Ga", 0.3333, 1.0, 0.1666], ["Ga", 0.1667, 0.1667, 0.1666], ["Ga", 0.3333, 0.5, 0.1666], ["Ga", 0.5, 0.8333, 0.1666], ["Ga", 0.5, 0.3333, 0.1666], ["Ga", 0.6667, 0.6667, 0.1666], ["Ga", 0.8333, 1.0, 0.1666], ["Ga", 0.6667, 0.1667, 0.1666], ["Ga", 0.8333, 0.5, 0.1666], ["Ga", 0.0, 0.8333, 0.1666], ["Ga", 1.0, 0.3333, 0.1666], ["N", 0.0, 0.5, 0.1802], ["N", 0.1667, 0.8333, 0.1802], ["N", 0.0, 0.0, 0.1802], ["N", 0.1667, 0.3333, 0.1802], ["N", 0.3333, 0.6667, 0.1802], ["N", 0.3333, 0.1667, 0.1802], ["N", 0.5, 0.5, 0.1802], ["N", 0.6667, 0.8333, 0.1802], ["N", 0.5, 0.0, 0.1802], ["N", 0.6667, 0.3333, 0.1802], ["N", 0.8333, 0.6667, 0.1802], ["N", 0.8333, 0.1667, 0.1802], ["Ga", 0.0, 0.5, 0.2221], ["Ga", 0.1667, 0.8333, 0.2221], ["Ga", 0.0, 0.0, 0.2221], ["Ga", 0.1667, 0.3333, 0.2221], ["Ga", 0.3333, 0.6667, 0.2221], ["Ga", 0.3333, 0.1667, 0.2221], ["Ga", 0.5, 0.5, 0.2221], ["Ga", 0.6667, 0.8333, 0.2221], ["Ga", 0.5, 0.0, 0.2221], ["Ga", 0.6667, 0.3333, 0.2221], ["Ga", 0.8333, 0.6667, 0.2221], ["Ga", 0.8333, 0.1667, 0.2221], ["N", 0.1667, 0.6667, 0.2358], ["N", 0.3333, 1.0, 0.2358], ["N", 0.1667, 0.1667, 0.2358], ["N", 0.3333, 0.5, 0.2358], ["N", 0.5, 0.8333, 0.2358], ["N", 0.5, 0.3333, 0.2358], ["N", 0.6667, 0.6667, 0.2358], ["N", 0.8333, 1.0, 0.2358], ["N", 0.6667, 0.1667, 0.2358], ["N", 0.8333, 0.5, 0.2358], ["N", 0.0, 0.8333, 0.2358], ["N", 1.0, 0.3333, 0.2358], ["H", 0.3333, 1.0, 0.2576], ["H", 0.1667, 0.1667, 0.2576], ["H", 0.3333, 0.5, 0.2576], ["H", 0.5, 0.8333, 0.2576], ["H", 0.6667, 0.6667, 0.2576], ["H", 0.6667, 0.1667, 0.2576], ["H", 0.8333, 0.5, 0.2576], ["H", 0.0, 0.8333, 0.2576], ["H", 1.0, 0.3333, 0.2576], ["O", 0.4407, 0.8694, 0.8611], ["O", 0.7415, 0.0108, 0.6894], ["Al", 0.5056, 0.1824, 0.9479], ["O", 0.7248, 0.2969, 0.8002], ["Al", 0.1019, 0.9359, 0.8287], ["Al", 0.341, 0.0936, 0.7694], ["O", 0.6414, 0.3228, 0.9636], ["O", 0.4746, 0.5207, 0.6369], ["O", 0.5001, 0.2619, 0.9153], ["O", 0.2099, 0.7735, 0.9076], ["Al", 0.5154, 0.6814, 0.6529], ["Al", 0.9689, 0.9792, 0.8918], ["Al", 0.6622, 0.1121, 0.8021], ["O", 0.2176, 0.0414, 0.63], ["O", 0.9976, 0.1395, 0.9137], ["Al", 0.5056, 0.5357, 0.7073], ["O", 0.7852, 0.92, 0.814], ["Al", 0.177, 0.7074, 0.9444], ["Al", 0.9655, 0.6878, 0.7771], ["Al", 0.8943, 0.1888, 0.8916], ["O", 0.5472, 0.432, 0.7694], ["Al", 0.1625, 0.9903, 0.9461], ["O", 0.1613, 0.8439, 0.9617], ["Al", 0.3767, 0.403, 0.7673], ["Al", 0.3899, 0.9719, 0.8396], ["Al", 0.9182, 0.4844, 0.8745], ["O", 0.0063, 0.3759, 0.8894], ["Al", 0.6885, 0.5983, 0.7611], ["O", 0.7397, 0.073, 0.7729], ["O", 0.1174, 0.964, 0.9101], ["O", 0.3036, 0.6609, 0.7566], ["O", 0.7084, 0.2863, 0.6831], ["Al", 0.7253, 0.7343, 0.9356], ["Al", 0.5111, 0.8701, 0.9473], ["O", 0.8199, 0.7112, 0.9617], ["O", 0.9506, 0.3352, 0.69], ["O", 0.6329, 0.5788, 0.9128], ["O", 0.2253, 0.7869, 0.7292], ["Al", 0.5659, 0.2872, 0.8791], ["O", 0.4999, 0.8864, 0.9109], ["O", 0.3155, 0.3969, 0.6916], ["O", 0.5163, 0.1749, 0.7629], ["O", 0.9661, 0.9966, 0.6406], ["Al", 0.8907, 0.3503, 0.8161], ["O", 0.0411, 0.7943, 0.6898], ["O", 0.4946, 0.9998, 0.8107], ["Al", 0.8705, 0.2235, 0.7565], ["Al", 0.7918, 0.7628, 0.8191], ["Al", 0.3367, 0.8303, 0.6539], ["O", 0.8734, 0.6999, 0.6403], ["B", 0.1014, 0.3499, 0.7713], ["B", 0.2981, 0.3857, 0.9479], ["O", 0.3418, 0.9303, 0.6831], ["O", 0.8254, 0.8186, 0.9049], ["Al", 0.3398, 0.0591, 0.6584], ["Al", 0.6612, 0.3421, 0.7697], ["O", 0.012, 0.9052, 0.8621], ["Al", 0.0362, 0.9537, 0.7511], ["O", 0.4414, 0.2413, 0.6518], ["Al", 0.6088, 0.3463, 0.666], ["O", 0.9849, 0.3379, 0.7854], ["O", 0.8174, 0.8131, 0.6907], ["O", 0.2062, 0.9991, 0.7421], ["O", 0.1651, 0.7753, 0.6406], ["Al", 0.7571, 0.9104, 0.7733], ["O", 0.1713, 0.3228, 0.962], ["O", 0.9526, 0.6563, 0.8859], ["O", 0.9627, 0.483, 0.8394], ["O", 0.3431, 0.7309, 0.9592], ["O", 0.0505, 0.1818, 0.6845], ["Al", 0.3828, 0.3689, 0.6598], ["O", 0.8494, 0.2015, 0.6409], ["O", 0.4974, 0.1176, 0.8652], ["O", 0.682, 0.6002, 0.724], ["O", 0.4018, 0.5252, 0.7396], ["O", 0.7956, 0.3211, 0.7424], ["O", 0.2963, 0.3802, 0.9185], ["O", 0.7095, 0.7229, 0.7851], ["O", 0.7364, 0.4259, 0.8787], ["O", 0.4593, 0.3726, 0.8743], ["Al", 0.1274, 0.1127, 0.6594], ["O", 0.6656, 0.8393, 0.7417], ["O", 0.9373, 0.0191, 0.762], ["Al", 0.5666, 0.0147, 0.8825], ["O", 0.6789, 0.8052, 0.6379], ["O", 0.5349, 0.6966, 0.6898], ["O", 0.5149, 0.0256, 0.9602], ["O", 0.0535, 0.5498, 0.959], ["O", 0.2877, 0.2218, 0.7701], ["O", 0.984, 0.5114, 0.6419], ["O", 0.8772, 0.5508, 0.6935], ["Al", 0.2324, 0.1988, 0.8065], ["B", 0.213, 0.7159, 0.7529], ["Al", 0.7761, 0.6422, 0.8837], ["O", 0.0408, 0.0301, 0.9628], ["O", 0.2124, 0.8855, 0.8503], ["Al", 0.8419, 0.3491, 0.6538], ["O", 0.636, 0.8158, 0.9564], ["O", 0.3, 0.5934, 0.8914], ["O", 0.2213, 0.0679, 0.6841], ["Al", 0.1362, 0.3535, 0.7028], ["O", 0.4298, 0.4455, 0.9593], ["O", 0.9689, 0.7996, 0.8058], ["Al", 0.6872, 0.8527, 0.7061], ["O", 0.9008, 0.0653, 0.8683], ["O", 0.3698, 0.3167, 0.8274], ["O", 0.3283, 0.131, 0.9602], ["O", 0.1189, 0.6879, 0.7744], ["B", 0.303, 0.5772, 0.7359], ["O", 0.0558, 0.2963, 0.743], ["O", 0.8668, 0.1648, 0.9626], ["Al", 0.2058, 0.908, 0.7076], ["Al", 0.4775, 0.416, 0.9132], ["Al", 0.3491, 0.7622, 0.8903], ["Al", 0.1056, 0.8308, 0.8839], ["Al", 0.8824, 0.152, 0.676], ["O", 0.4458, 0.9928, 0.6363], ["O", 0.5556, 0.4524, 0.6812], ["O", 0.735, 0.666, 0.8493], ["Al", 0.8387, 0.8314, 0.6539], ["O", 0.2225, 0.3884, 0.7847], ["O", 0.0677, 0.0919, 0.8207], ["O", 0.8038, 0.5347, 0.7716], ["O", 0.7233, 0.1454, 0.8941], ["O", 0.2187, 0.2825, 0.6387], ["Al", 0.1912, 0.4201, 0.8897], ["O", 0.7109, 0.3733, 0.6353], ["O", 0.2097, 0.5292, 0.7144], ["B", 0.3515, 0.3459, 0.8546], ["O", 0.2306, 0.3391, 0.8627], ["O", 0.8213, 0.1729, 0.8268], ["O", 0.9407, 0.7723, 0.7449], ["Al", 0.0094, 0.1636, 0.9499], ["Al", 0.8669, 0.6992, 0.7095], ["Al", 0.9031, 0.0709, 0.8315], ["O", 0.2581, 0.0419, 0.8053], ["Al", 0.0005, 0.6692, 0.6611], ["Al", 0.8398, 0.3881, 0.7083], ["O", 0.3784, 0.7067, 0.6404]]}, "structure_after_r2scan": {"lattice_angstrom": [[9.567, 5.524, 0.0], [-9.567, 5.524, 0.0], [0.0, 0.0, 46.78]], "sites_fractional": [["Ga", 0.0045, 0.5068, 0.6016], ["Ga", 0.1703, 0.8471, 0.6031], ["Ga", 0.0045, 0.0003, 0.6003], ["Ga", 0.1719, 0.3269, 0.6016], ["Ga", 0.3344, 0.6695, 0.5993], ["Ga", 0.3223, 0.1537, 0.5982], ["Ga", 0.4974, 0.4993, 0.5986], ["Ga", 0.6704, 0.8324, 0.5983], ["Ga", 0.4969, 0.001, 0.5985], ["Ga", 0.6672, 0.3364, 0.5977], ["Ga", 0.8373, 0.6654, 0.5999], ["Ga", 0.8352, 0.1685, 0.6012], ["N", 0.1691, 0.6708, 0.5871], ["N", 0.3351, 0.9969, 0.5829], ["N", 0.1623, 0.1652, 0.5841], ["N", 0.3299, 0.4998, 0.5865], ["N", 0.5041, 0.8344, 0.5862], ["N", 0.494, 0.3294, 0.5868], ["N", 0.6685, 0.6629, 0.5859], ["N", 0.8351, 0.0025, 0.5869], ["N", 0.6686, 0.1675, 0.5867], ["N", 0.8379, 0.5023, 0.5853], ["N", 0.0001, 0.8333, 0.5864], ["N", 0.0056, 0.3365, 0.5888], ["Ga", 0.1667, 0.6678, 0.5452], ["Ga", 0.3326, 0.9987, 0.5431], ["Ga", 0.1657, 0.1665, 0.5436], ["Ga", 0.3317, 0.4996, 0.5445], ["Ga", 0.5002, 0.8337, 0.5443], ["Ga", 0.4985, 0.3322, 0.5444], ["Ga", 0.6676, 0.6659, 0.5441], ["Ga", 0.8343, 0.0011, 0.5447], ["Ga", 0.6669, 0.1661, 0.5445], ["Ga", 0.8351, 0.5014, 0.544], ["Ga", 0.0012, 0.8338, 0.5448], ["Ga", 0.0016, 0.3345, 0.5457], ["N", 0.0, 0.5, 0.5306], ["N", 0.1667, 0.8333, 0.5306], ["N", 0.0, 0.0, 0.5306], ["N", 0.1667, 0.3333, 0.5306], ["N", 0.3333, 0.6667, 0.5306], ["N", 0.3333, 0.1667, 0.5306], ["N", 0.5, 0.5, 0.5306], ["N", 0.6667, 0.8333, 0.5306], ["N", 0.5, 0.0, 0.5306], ["N", 0.6667, 0.3333, 0.5306], ["N", 0.8333, 0.6667, 0.5306], ["N", 0.8333, 0.1667, 0.5306], ["Ga", 0.0, 0.5, 0.4887], ["Ga", 0.1667, 0.8333, 0.4887], ["Ga", 0.0, 0.0, 0.4887], ["Ga", 0.1667, 0.3333, 0.4887], ["Ga", 0.3333, 0.6667, 0.4887], ["Ga", 0.3333, 0.1667, 0.4887], ["Ga", 0.5, 0.5, 0.4887], ["Ga", 0.6667, 0.8333, 0.4887], ["Ga", 0.5, 0.0, 0.4887], ["Ga", 0.6667, 0.3333, 0.4887], ["Ga", 0.8333, 0.6667, 0.4887], ["Ga", 0.8333, 0.1667, 0.4887], ["N", 0.1667, 0.6667, 0.4751], ["N", 0.3333, 1.0, 0.4751], ["N", 0.1667, 0.1667, 0.4751], ["N", 0.3333, 0.5, 0.4751], ["N", 0.5, 0.8333, 0.4751], ["N", 0.5, 0.3333, 0.4751], ["N", 0.6667, 0.6667, 0.4751], ["N", 0.8333, 1.0, 0.4751], ["N", 0.6667, 0.1667, 0.4751], ["N", 0.8333, 0.5, 0.4751], ["N", 0.0, 0.8333, 0.4751], ["N", 1.0, 0.3333, 0.4751], ["Ga", 0.1667, 0.6667, 0.4332], ["Ga", 0.3333, 1.0, 0.4332], ["Ga", 0.1667, 0.1667, 0.4332], ["Ga", 0.3333, 0.5, 0.4332], ["Ga", 0.5, 0.8333, 0.4332], ["Ga", 0.5, 0.3333, 0.4332], ["Ga", 0.6667, 0.6667, 0.4332], ["Ga", 0.8333, 1.0, 0.4332], ["Ga", 0.6667, 0.1667, 0.4332], ["Ga", 0.8333, 0.5, 0.4332], ["Ga", 0.0, 0.8333, 0.4332], ["Ga", 1.0, 0.3333, 0.4332], ["N", 0.0, 0.5, 0.4195], ["N", 0.1667, 0.8333, 0.4195], ["N", 0.0, 0.0, 0.4195], ["N", 0.1667, 0.3333, 0.4195], ["N", 0.3333, 0.6667, 0.4195], ["N", 0.3333, 0.1667, 0.4195], ["N", 0.5, 0.5, 0.4195], ["N", 0.6667, 0.8333, 0.4195], ["N", 0.5, 0.0, 0.4195], ["N", 0.6667, 0.3333, 0.4195], ["N", 0.8333, 0.6667, 0.4195], ["N", 0.8333, 0.1667, 0.4195], ["Ga", 0.0, 0.5, 0.3777], ["Ga", 0.1667, 0.8333, 0.3777], ["Ga", 0.0, 0.0, 0.3777], ["Ga", 0.1667, 0.3333, 0.3777], ["Ga", 0.3333, 0.6667, 0.3777], ["Ga", 0.3333, 0.1667, 0.3777], ["Ga", 0.5, 0.5, 0.3777], ["Ga", 0.6667, 0.8333, 0.3777], ["Ga", 0.5, 0.0, 0.3777], ["Ga", 0.6667, 0.3333, 0.3777], ["Ga", 0.8333, 0.6667, 0.3777], ["Ga", 0.8333, 0.1667, 0.3777], ["N", 0.1667, 0.6667, 0.364], ["N", 0.3333, 1.0, 0.364], ["N", 0.1667, 0.1667, 0.364], ["N", 0.3333, 0.5, 0.364], ["N", 0.5, 0.8333, 0.364], ["N", 0.5, 0.3333, 0.364], ["N", 0.6667, 0.6667, 0.364], ["N", 0.8333, 1.0, 0.364], ["N", 0.6667, 0.1667, 0.364], ["N", 0.8333, 0.5, 0.364], ["N", 0.0, 0.8333, 0.364], ["N", 1.0, 0.3333, 0.364], ["H", 0.3333, 1.0, 0.3422], ["H", 0.1667, 0.1667, 0.3422], ["H", 0.3333, 0.5, 0.3422], ["H", 0.5, 0.8333, 0.3422], ["H", 0.6667, 0.6667, 0.3422], ["H", 0.6667, 0.1667, 0.3422], ["H", 0.8333, 0.5, 0.3422], ["H", 0.0, 0.8333, 0.3422], ["H", 1.0, 0.3333, 0.3422], ["Ga", 0.002, 0.5037, 0.9969], ["Ga", 0.165, 0.8326, 0.0017], ["Ga", 1.0, 0.9969, 0.0018], ["Ga", 0.1657, 0.3358, 0.0027], ["Ga", 0.3301, 0.6716, 0.9998], ["Ga", 0.3322, 0.1643, 0.0003], ["Ga", 0.4913, 0.4924, 0.9996], ["Ga", 0.6662, 0.8268, 0.9988], ["Ga", 0.5037, 0.0066, 0.0011], ["Ga", 0.6687, 0.3352, 0.0011], ["Ga", 0.8294, 0.6657, 0.9984], ["Ga", 0.8347, 0.1663, 0.9996], ["N", 0.1663, 0.6684, 0.0144], ["N", 0.3338, 0.9996, 0.0143], ["N", 0.1678, 0.168, 0.0144], ["N", 0.3314, 0.5052, 0.0133], ["N", 0.5026, 0.836, 0.0124], ["N", 0.4956, 0.3311, 0.0142], ["N", 0.6579, 0.6592, 0.0132], ["N", 0.8307, 0.9936, 0.0133], ["N", 0.6709, 0.1673, 0.0145], ["N", 0.8364, 0.5033, 0.0127], ["N", 0.9982, 0.8311, 0.0142], ["N", 0.9998, 0.3371, 0.0136], ["Ga", 0.1661, 0.6661, 0.0555], ["Ga", 0.3335, 1.0, 0.0558], ["Ga", 0.1673, 0.1668, 0.056], ["Ga", 0.3338, 0.5015, 0.0555], ["Ga", 0.5008, 0.8337, 0.0549], ["Ga", 0.4994, 0.3332, 0.0556], ["Ga", 0.6656, 0.6656, 0.055], ["Ga", 0.8324, 0.9989, 0.0552], ["Ga", 0.6677, 0.1669, 0.0557], ["Ga", 0.8348, 0.5012, 0.0546], ["Ga", 0.9992, 0.8324, 0.0557], ["Ga", 0.9993, 0.3346, 0.0552], ["N", 0.0, 0.5, 0.0692], ["N", 0.1667, 0.8333, 0.0692], ["N", 0.0, 0.0, 0.0692], ["N", 0.1667, 0.3333, 0.0692], ["N", 0.3333, 0.6667, 0.0692], ["N", 0.3333, 0.1667, 0.0692], ["N", 0.5, 0.5, 0.0692], ["N", 0.6667, 0.8333, 0.0692], ["N", 0.5, 0.0, 0.0692], ["N", 0.6667, 0.3333, 0.0692], ["N", 0.8333, 0.6667, 0.0692], ["N", 0.8333, 0.1667, 0.0692], ["Ga", 0.0, 0.5, 0.111], ["Ga", 0.1667, 0.8333, 0.111], ["Ga", 0.0, 0.0, 0.111], ["Ga", 0.1667, 0.3333, 0.111], ["Ga", 0.3333, 0.6667, 0.111], ["Ga", 0.3333, 0.1667, 0.111], ["Ga", 0.5, 0.5, 0.111], ["Ga", 0.6667, 0.8333, 0.111], ["Ga", 0.5, 0.0, 0.111], ["Ga", 0.6667, 0.3333, 0.111], ["Ga", 0.8333, 0.6667, 0.111], ["Ga", 0.8333, 0.1667, 0.111], ["N", 0.1667, 0.6667, 0.1247], ["N", 0.3333, 1.0, 0.1247], ["N", 0.1667, 0.1667, 0.1247], ["N", 0.3333, 0.5, 0.1247], ["N", 0.5, 0.8333, 0.1247], ["N", 0.5, 0.3333, 0.1247], ["N", 0.6667, 0.6667, 0.1247], ["N", 0.8333, 1.0, 0.1247], ["N", 0.6667, 0.1667, 0.1247], ["N", 0.8333, 0.5, 0.1247], ["N", 0.0, 0.8333, 0.1247], ["N", 1.0, 0.3333, 0.1247], ["Ga", 0.1667, 0.6667, 0.1666], ["Ga", 0.3333, 1.0, 0.1666], ["Ga", 0.1667, 0.1667, 0.1666], ["Ga", 0.3333, 0.5, 0.1666], ["Ga", 0.5, 0.8333, 0.1666], ["Ga", 0.5, 0.3333, 0.1666], ["Ga", 0.6667, 0.6667, 0.1666], ["Ga", 0.8333, 1.0, 0.1666], ["Ga", 0.6667, 0.1667, 0.1666], ["Ga", 0.8333, 0.5, 0.1666], ["Ga", 0.0, 0.8333, 0.1666], ["Ga", 1.0, 0.3333, 0.1666], ["N", 0.0, 0.5, 0.1802], ["N", 0.1667, 0.8333, 0.1802], ["N", 0.0, 0.0, 0.1802], ["N", 0.1667, 0.3333, 0.1802], ["N", 0.3333, 0.6667, 0.1802], ["N", 0.3333, 0.1667, 0.1802], ["N", 0.5, 0.5, 0.1802], ["N", 0.6667, 0.8333, 0.1802], ["N", 0.5, 0.0, 0.1802], ["N", 0.6667, 0.3333, 0.1802], ["N", 0.8333, 0.6667, 0.1802], ["N", 0.8333, 0.1667, 0.1802], ["Ga", 0.0, 0.5, 0.2221], ["Ga", 0.1667, 0.8333, 0.2221], ["Ga", 0.0, 0.0, 0.2221], ["Ga", 0.1667, 0.3333, 0.2221], ["Ga", 0.3333, 0.6667, 0.2221], ["Ga", 0.3333, 0.1667, 0.2221], ["Ga", 0.5, 0.5, 0.2221], ["Ga", 0.6667, 0.8333, 0.2221], ["Ga", 0.5, 0.0, 0.2221], ["Ga", 0.6667, 0.3333, 0.2221], ["Ga", 0.8333, 0.6667, 0.2221], ["Ga", 0.8333, 0.1667, 0.2221], ["N", 0.1667, 0.6667, 0.2358], ["N", 0.3333, 1.0, 0.2358], ["N", 0.1667, 0.1667, 0.2358], ["N", 0.3333, 0.5, 0.2358], ["N", 0.5, 0.8333, 0.2358], ["N", 0.5, 0.3333, 0.2358], ["N", 0.6667, 0.6667, 0.2358], ["N", 0.8333, 1.0, 0.2358], ["N", 0.6667, 0.1667, 0.2358], ["N", 0.8333, 0.5, 0.2358], ["N", 0.0, 0.8333, 0.2358], ["N", 1.0, 0.3333, 0.2358], ["H", 0.3333, 1.0, 0.2576], ["H", 0.1667, 0.1667, 0.2576], ["H", 0.3333, 0.5, 0.2576], ["H", 0.5, 0.8333, 0.2576], ["H", 0.6667, 0.6667, 0.2576], ["H", 0.6667, 0.1667, 0.2576], ["H", 0.8333, 0.5, 0.2576], ["H", 0.0, 0.8333, 0.2576], ["H", 1.0, 0.3333, 0.2576], ["O", 0.4298, 0.8381, 0.862], ["O", 0.7282, 0.9984, 0.6877], ["Al", 0.5063, 0.1744, 0.9478], ["O", 0.7111, 0.2805, 0.8003], ["Al", 0.0692, 0.8989, 0.8287], ["Al", 0.3224, 0.0913, 0.7622], ["O", 0.6406, 0.3123, 0.964], ["O", 0.4689, 0.5136, 0.6377], ["O", 0.5041, 0.2545, 0.9154], ["O", 0.1981, 0.7518, 0.9069], ["Al", 0.5105, 0.6759, 0.6531], ["Al", 0.9694, 0.9718, 0.8924], ["Al", 0.6524, 0.0976, 0.804], ["O", 0.2092, 0.0255, 0.6269], ["O", 0.0084, 0.1397, 0.913], ["Al", 0.4993, 0.5303, 0.7078], ["O", 0.7668, 0.9016, 0.8157], ["Al", 0.1693, 0.6955, 0.9446], ["Al", 0.9507, 0.6632, 0.7775], ["Al", 0.8845, 0.1711, 0.8923], ["O", 0.5306, 0.4228, 0.7708], ["Al", 0.1635, 0.9846, 0.9456], ["O", 0.1596, 0.8371, 0.9613], ["Al", 0.3632, 0.4021, 0.7676], ["Al", 0.3832, 0.947, 0.8428], ["Al", 0.9105, 0.4646, 0.8732], ["O", 0.9977, 0.3554, 0.8881], ["Al", 0.674, 0.5851, 0.7614], ["O", 0.7289, 0.06, 0.7744], ["O", 0.116, 0.9521, 0.9094], ["O", 0.3125, 0.6768, 0.7551], ["O", 0.6937, 0.2764, 0.6832], ["Al", 0.7166, 0.7214, 0.9366], ["Al", 0.5029, 0.855, 0.9485], ["O", 0.8138, 0.6981, 0.9618], ["O", 0.9354, 0.3299, 0.69], ["O", 0.633, 0.5723, 0.9115], ["O", 0.2237, 0.8081, 0.7329], ["Al", 0.5598, 0.2568, 0.8791], ["O", 0.4825, 0.8508, 0.9123], ["O", 0.2984, 0.392, 0.6914], ["O", 0.498, 0.1686, 0.7602], ["O", 0.9597, 0.9919, 0.6406], ["Al", 0.8789, 0.3383, 0.8165], ["O", 0.0337, 0.785, 0.6902], ["O", 0.4819, 0.9982, 0.8128], ["Al", 0.8532, 0.2123, 0.7572], ["Al", 0.7637, 0.7384, 0.8193], ["Al", 0.3308, 0.8258, 0.6541], ["O", 0.8695, 0.697, 0.64], ["B", 0.0866, 0.3475, 0.7699], ["B", 0.3058, 0.3819, 0.948], ["O", 0.331, 0.9271, 0.6826], ["O", 0.8222, 0.818, 0.9072], ["Al", 0.3268, 0.0512, 0.6564], ["Al", 0.6445, 0.3282, 0.7701], ["O", 0.986, 0.8681, 0.8638], ["Al", 0.0435, 0.9408, 0.7586], ["O", 0.4303, 0.2346, 0.6494], ["Al", 0.5946, 0.3347, 0.6656], ["O", 0.9697, 0.3261, 0.7855], ["O", 0.8122, 0.8051, 0.6909], ["O", 0.1902, 0.0157, 0.7357], ["O", 0.1592, 0.7681, 0.6408], ["Al", 0.7527, 0.9004, 0.7739], ["O", 0.1757, 0.32, 0.9616], ["O", 0.9347, 0.6337, 0.8861], ["O", 0.9649, 0.4772, 0.8382], ["O", 0.3342, 0.7192, 0.9602], ["O", 0.0344, 0.1764, 0.6855], ["Al", 0.3701, 0.3605, 0.6605], ["O", 0.8417, 0.1997, 0.641], ["O", 0.481, 0.0799, 0.87], ["O", 0.675, 0.5925, 0.7244], ["O", 0.398, 0.526, 0.7394], ["O", 0.7777, 0.3071, 0.7426], ["O", 0.3046, 0.3655, 0.9187], ["O", 0.6884, 0.708, 0.7851], ["O", 0.7324, 0.3634, 0.8751], ["O", 0.4563, 0.3451, 0.8723], ["Al", 0.1114, 0.1135, 0.6605], ["O", 0.6704, 0.8401, 0.7413], ["O", 0.936, 0.0018, 0.7675], ["Al", 0.5561, 0.9812, 0.8852], ["O", 0.6739, 0.7984, 0.6379], ["O", 0.5305, 0.6893, 0.6899], ["O", 0.5115, 0.0149, 0.96], ["O", 0.0449, 0.5407, 0.9594], ["O", 0.2744, 0.2209, 0.7715], ["O", 0.9777, 0.5073, 0.642], ["O", 0.866, 0.5427, 0.6941], ["Al", 0.2054, 0.1535, 0.8052], ["B", 0.2096, 0.7179, 0.7532], ["Al", 0.7833, 0.6658, 0.8835], ["O", 0.0425, 0.0248, 0.9623], ["O", 0.2017, 0.878, 0.8489], ["Al", 0.8354, 0.3478, 0.6547], ["O", 0.6296, 0.8037, 0.9576], ["O", 0.2838, 0.5621, 0.8923], ["O", 0.2106, 0.0648, 0.6811], ["Al", 0.122, 0.3472, 0.7042], ["O", 0.433, 0.4502, 0.9607], ["O", 0.9368, 0.7582, 0.8082], ["Al", 0.6836, 0.8461, 0.7058], ["O", 0.8934, 0.0483, 0.8692], ["O", 0.3401, 0.2386, 0.8296], ["O", 0.3284, 0.1251, 0.9598], ["O", 0.1033, 0.6609, 0.7731], ["B", 0.2987, 0.5785, 0.7365], ["O", 0.0346, 0.2824, 0.7426], ["O", 0.8725, 0.1603, 0.9626], ["Al", 0.195, 0.9091, 0.7066], ["Al", 0.4818, 0.4054, 0.9097], ["Al", 0.3358, 0.7306, 0.8911], ["Al", 0.0944, 0.8098, 0.8842], ["Al", 0.8675, 0.1465, 0.6763], ["O", 0.438, 0.986, 0.6358], ["O", 0.5353, 0.4314, 0.6831], ["O", 0.7098, 0.6498, 0.8507], ["Al", 0.8337, 0.8263, 0.6542], ["O", 0.2141, 0.4058, 0.7809], ["O", 0.0514, 0.0619, 0.8242], ["O", 0.7855, 0.5168, 0.7716], ["O", 0.7113, 0.1015, 0.899], ["O", 0.2074, 0.2747, 0.6388], ["Al", 0.18, 0.3885, 0.8895], ["O", 0.7044, 0.3717, 0.6358], ["O", 0.194, 0.5207, 0.7173], ["B", 0.3374, 0.2992, 0.8546], ["O", 0.2259, 0.3105, 0.8628], ["O", 0.8118, 0.1604, 0.8282], ["O", 0.9387, 0.7622, 0.7471], ["Al", 0.0151, 0.1611, 0.9495], ["Al", 0.8636, 0.6951, 0.7108], ["Al", 0.8883, 0.0523, 0.8324], ["O", 0.1812, 0.9845, 0.7912], ["Al", 0.9939, 0.6643, 0.6611], ["Al", 0.8217, 0.3782, 0.7088], ["O", 0.3748, 0.7032, 0.6406]]}, "definitions": "The barrier for holes is the channel's valence edge less the insulator's, and that for electrons is the insulator's conduction edge less the channel's. By our own rule, the glass's valence edge passes over one filled level for every 20 anions, which in oxides usually puts it 0.2 to 0.7 eV under the highest, and with nitrogen can put it further. Its conduction edge passes over up to as many empty levels that are spread over fewer than ten atoms.", "run_times": ["r²SCAN and HSE06 on the channel's crystal (4 atoms): 11 s on 16 vCPUs (Intel Xeon).", "melt, quench and vibrations of the glass with PET-MAD, 6 runs (125 atoms): 1,231 to 2,042 s each on 4 vCPUs (AMD EPYC, Intel Xeon).", "r²SCAN relaxation of the glass in the DFT code, 6 runs (125 atoms): 107 to 1,003 s each on 16 vCPUs (AMD EPYC, Intel Xeon).", "levels of the glass in the DFT code, once with HSE06 and twice with dielectric-dependent PBE0, 6 runs (125 atoms): 132 to 288 s each on 16 vCPUs (AMD EPYC, Intel Xeon).", "melt and quench of the insulator on the channel with PET-MAD, 10 runs (307 atoms): 722 to 2,619 s each on 16 vCPUs (AMD EPYC, Intel Xeon).", "r²SCAN relaxation of the stack in the DFT code, 10 runs (397 atoms): 293 to 1,126 s each on 16 vCPUs (AMD EPYC, Intel Xeon)."]}